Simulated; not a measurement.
{"formula": "InPS4", "space_group": "I-4", "property": "point defect", "of": {"defect": "In on S's site"}, "method": {"name": "r²SCAN supercell at one k-point, searched from several starting structures in PBEsol, corrected for its size, and set against HSE06's band edges", "program": "VASP 6.6.1, with our DFT code for the band edges and the permittivity, and pydefect 0.10.1 for the correction", "known_error": "This sort of defect wasn't checked systematically, but donors' levels deeper than 0.1 eV were 0.4 eV from measured ones on average, and anion vacancies' 0.6 eV; formation energies were 0.5 eV off for Schottky and Frenkel pairs, nearly all in halides, and a like calculation of neutral oxygen vacancies was 0.8 eV off."}, "notes": ["Charges from +3 to −3 were calculated, in a supercell of 48 atoms whose images lie 11.5 Å apart. There, at one mean-value k-point, away from Γ, VASP relaxed 21 defect structures with PBEsol, and then, with r²SCAN, the best at each charge that the defect held. A relaxation stops, often at its first step in the second functional, once it is predicted to gain under 4 meV more in the first or 8 meV in the second, and that gain is counted. One that runs out of steps may have up to 50 meV left. The size correction (after Kumagai and Oba) uses a static permittivity of 7.6 to 10.1 by axis.", "The remaining notes are on the crystal's structure and ground state.", "The gap in r²SCAN is typically 20 to 30% too narrow, by our tests."], "caution": "Some of these results are doubtful; see the notes after them.", "structure": {"cell": {"a": 5.757, "c": 9.043}, "sites": [["In", "2a", 0, 0, 0], ["P", "2c", 0, 0.5, 0.25], ["S", "8g", 0.1953, 0.2688, 0.3693]], "relaxed_in": "r²SCAN", "starting_structure": "a measured one from the Crystallography Open Database"}, "values": {"stable_charges": null, "transition_levels": null, "formation_energy_with_fermi_level_at_valence_band_top_eV": null, "formation_energy_with_fermi_level_in_mid_gap_eV": null}, "ground_state": {"method": "r²SCAN", "program": "our DFT code", "energy_above_hull_meV_per_atom": 0, "magnetic_order": "none"}, "notes_on_the_results": {"notes": ["The band edges are HSE06's, by our DFT code, 3.5 eV apart. Aligned by the mean electrostatic potential, HSE06's valence-band top lies 0.42 eV below r²SCAN's, and its conduction-band bottom 0.18 eV above r²SCAN's, whose gap is 2.89 eV with the supercell's settings. Unless it is said below, a deep level stays put while those edges move, so its depth changes by that edge's shift.", "The defect's levels aren't settled, since at a charge of −3 the whole cell rearranged. Started from the same rearrangement, the perfect supercell gains nothing that matters in PBEsol, so the rearrangement is the defect's own, and reaches too far for this cell.", "The study goes on without counting those runs of the defect, so none of the numbers below is settled. That leaves no calculated state at a charge of −3, though one there may be stable. It may lie far lower, so any formation energy below may be far too high, and any charge beyond those that were calculated is a guess. As the Fermi level rises through the gap, the defect's charge goes from +3 to +2, then +1, then 0, then −1, then −2. (+3/+2) lies 0.64 eV above the valence-band top and 2.86 eV below the conduction-band bottom. (+2/+1) lies 0.64 eV above the valence-band top and 2.85 eV below the conduction-band bottom. (+1/0) lies 2.02 eV above the valence-band top and 1.48 eV below the conduction-band bottom. (0/−1) lies 2.07 eV above the valence-band top and 1.43 eV below the conduction-band bottom. (−1/−2) lies 3.37 eV above the valence-band top and 0.13 eV below the conduction-band bottom.", "At a charge of −2, with one unpaired electron and 43% of the atoms' spin on two In, it has 2 In at 2.89 to 3.00 Å, 1 P at 2.91 Å and 3 S at 3.10 to 3.51 Å, where S had 1 P at 2.05 Å and 1 In at 2.50 Å, and lies 1.2 Å off the site. At a charge of −1, it has 1 P at 2.76 Å, 2 In at 2.83 to 3.05 Å and 1 S at 3.13 Å, where S had 1 P at 2.05 Å and 1 In at 2.50 Å, and lies 0.9 Å off the site. At a charge of 0, with one unpaired electron and 49% of the atoms' spin on two In, it has 1 P at 2.77 Å, 1 In at 2.91 Å and 4 S at 2.93 to 3.14 Å, where S had 1 P at 2.05 Å and 1 In at 2.50 Å, and lies 1.0 Å off the site. At a charge of +1, it has 2 S at 2.70 to 2.90 Å, 1 P at 2.72 Å and 1 In at 2.86 Å, where S had 1 P at 2.05 Å and 1 In at 2.50 Å, and lies 0.8 Å off the site. At a charge of +2, with one unpaired electron and 51% of the atoms' spin on one P and one In, it has 4 S at 2.79 to 3.26 Å and 1 P at 2.91 Å, where S had 1 P at 2.05 Å and 1 In at 2.50 Å (of which 1 In is now 4.41 Å away), and lies 1.3 Å off the site, and one In atom has moved 1.1 Å away from the defect's site.", "Formation energy, not settled: 3.24 eV with the Fermi level in mid-gap (0.20 eV at the valence-band top and 1.95 eV at the conduction-band bottom), under the conditions of growth that favour the defect most, with chemical potentials, counted from the elements at 0 K, of −1.79 eV for In and −0.09 eV for S, in equilibrium with solid In₂S₃ from the Materials Project and solid In₄(P₂S₆)₃ from the Materials Project. Under the conditions that favour it least, it costs 0.34 eV more.", "At a charge of 0 the defect can capture a hole from the valence-band top, which frees 2.02 eV. Its luminescence isn't settled, since its levels aren't, so these numbers are only for information. The atoms then move, by 8.9 amu^½ Å in mass-weighted distance, and give 0.39 eV to phonons, so the emission peaks at 1.63 eV. Of that relaxation, 0.11 eV is the correction for the cell's size, mostly for the ions' polarisation beyond it. The motion and its forces are only those within the cell. By the forces that set off that motion, the phonons' mean energy is 25 meV, and so the Huang–Rhys factor is 15. That makes the band 0.23 eV wide at half its height in the cold, and 0.35 eV at 300 K. The two states' parabolas cross 1.7 eV up, which is the classical barrier to capture without light. Any error in HSE06's gap passes into these energies.", "At a charge of −3 at least one starting structure didn't settle, or rearranged the whole cell, and is left out. That near the conduction-band bottom, and at so high a charge, (−1/−2) may not lie in the gap at all, given the error of the correction for the cell's size.", "These further numbers aren't settled. A state at a charge of −3 isn't counted, since the whole cell rearranged. If it is counted, then by r²SCAN's own states, at +3, +2, +1, 0, −1, −2 and −3, (−1/−3) lies 0.44 eV below the conduction-band bottom.", "No charge more positive than +3 was calculated, though it may reach one, so a level may be missing, and the formation energy too high. Only the nearest neighbours are listed, so longer bonds may be left out.", "The remaining notes are on the crystal's structure and ground state.", "Learned potentials relaxed some other structures of this formula and put them higher, and DFT didn't calculate them, so one may still be lower."]}, "run_times": {"this_property": ["Our DFT code, r²SCAN single point (6 atoms, 4×4×4 k-mesh): 6 s on 4 vCPUs (AMD EPYC).", "Our DFT code, HSE06 single point with band energies (6 atoms, 4×4×4 k-mesh, bands at 1 k-point): 15 s on 16 vCPUs (AMD EPYC).", "Our DFT code, r²SCAN single point with band energies (6 atoms, 5×5×5 k-mesh, bands at 4 k-points): 7 s on 4 vCPUs (AMD EPYC).", "Our DFT code, r²SCAN DFPT Γ-point phonons, permittivity and Born charges with their ground state (6 atoms, 5×5×5 k-mesh, further k-points of its own for the field's response): 17 s on 16 vCPUs (AMD EPYC).", "pydefect, finite-size charge corrections, 26 runs: 2 to 3 s each on 4 vCPUs (AMD EPYC), summing to 54 s.", "Its runs, timed or not, include those on the perfect crystal, and any on an element, but not those behind its hull of competing phases."]}}